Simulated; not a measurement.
{"formula": "Hf2TiInB", "space_group": "P4/mmm", "property": "relaxed structure and formation energy", "method": {"name": "r²SCAN", "program": "dft", "known_error": "On alloys and other crystals with few anions or none in our tests, it missed measured formation enthalpies by 0.05 eV per atom and volumes by 1.5% on average. Its competing phases and elements may have used any of our builds. Put on one zero, their energies agreed within 0.13 meV per atom in nine of ten, but about one magnetic run in fifty ended in another state."}, "notes": ["A learned potential took the relaxation's first steps, and DFT finished it. No distortion of lower symmetry was looked for, except any that an order of spins or orbitals brings, so the crystal may be unstable against one.", "The values with spin–orbit coupling rest on a further run, with no atom moved and the spins started along c. All the others leave it out.", "The hull is built from a list of measured and predicted phases of these elements, in the same method. Most of those were relaxed by a learned potential and then loosely by DFT, which in a few left the potential's cell as it was.", "In our tests the cohesive energies of 22 transition metals missed by 0.4 eV per atom on average, and a compound carries its elements' errors in proportion.", "Our list of phases has no other structure of this formula, so none was compared."], "caution": "Some of these results are doubtful; see the notes after them.", "structure": {"cell": {"a": 4.577, "c": 4.364}, "sites": [["Hf", "2e", 0, 0.5, 0.5], ["Ti", "1a", 0, 0, 0], ["In", "1c", 0.5, 0.5, 0], ["B", "1b", 0, 0, 0.5]], "relaxed_in": "r²SCAN", "before_relaxation": {"source": "a calculated one from the Alexandria database", "space_group": "P4/mmm", "cell": {"a": 4.59, "c": 4.383}, "sites": [["Hf", "2e", 0, 0.5, 0.5], ["Ti", "1a", 0, 0, 0], ["In", "1c", 0.5, 0.5, 0], ["B", "1b", 0, 0, 0.5]]}}, "values": {"formation_energy_eV_per_atom": -0.456, "energy_above_hull_meV_per_atom": 33, "cohesive_energy_eV_per_atom": 5.66, "band_gap_eV": 0.0, "states_at_fermi_level_per_eV_per_atom": 0.15, "unenhanced_sommerfeld_coefficient_mJ_per_K2_per_mol_of_atoms": 0.35, "density_g_per_cm3": 9.63, "volume_Å3_per_atom": 18.29, "magnetic_order": "antiferromagnetic", "kind_of_order_is_decided_in_this_method": true, "net_moment_μB_per_formula_unit": 0.0, "formation_energy_with_spin_orbit_eV_per_atom": -0.459, "band_gap_with_spin_orbit_eV": 0.0, "states_at_fermi_level_with_spin_orbit_per_eV_per_atom": 0.15, "dimensions_of_bonding": 3, "is_polar": false, "nearest_neighbours_Å": {"Ti–B": 2.18, "Hf–B": 2.29, "Hf–In": 3.16}, "neighbours": {"Hf": "2 B at 2.29 Å (180° apart), 4 Ti at 3.16 Å, 4 In at 3.16 Å and 4 Hf at 3.24 Å", "Ti": "2 B at 2.18 Å (180° apart), 8 Hf at 3.16 Å and 4 In at 3.24 Å", "In": "8 Hf at 3.16 Å and 4 Ti at 3.24 Å [cuboctahedron]", "B": "2 Ti at 2.18 Å and 4 Hf at 2.29 Å [BTi₂Hf₄ octahedron]"}, "lowest_mixture_of_other_formulas": [{"formula": "Hf2In", "space_group": "I4/mmm", "share_of_atoms": 0.6, "formation_energy_eV_per_atom": -0.22, "structure_is_by_analogy": true}, {"formula": "TiB", "space_group": "Pnma", "share_of_atoms": 0.4, "formation_energy_eV_per_atom": -0.893, "structure_is_from": "the Materials Project"}], "energy_above_that_mixture_meV_per_atom": 33}, "notes_on_the_results": {"notes": ["The states at the Fermi level are averaged over about 0.1 eV. Its bands overlap so little that this average may be what gives it most of them, so they and the Sommerfeld coefficient are only rough.", "The formation energy is relative to hcp Hf, ω-Ti (lower in r²SCAN than its usual form), tetragonal In and α-rhombohedral B.", "Only some starts reach its moments, and DFT often gives such a metal moments that the real one lacks, so this one's may not be real.", "It has no gap, as the valence and conduction bands overlap, by at least 0.08 eV.", "With spin–orbit coupling it has no gap, as the valence and conduction bands overlap by at least 0.03 eV. Without it there is none, as they overlap by at least 0.08 eV. The two overlaps come from different k-points, so a change in them needn't all be the coupling's."]}, "run_times": {"relaxation_and_ground_state": ["The learned potential PET-MAD, first guess at the structure, which DFT may not use (5 atoms): 18 s on 4 vCPUs (AMD EPYC).", "r²SCAN single point, 14 runs: from 7 s (5 atoms, 392 k-points, light settings) to 32 s (10 atoms, 192 k-points, spin-polarised, light settings) on 4 vCPUs, summing to 3.2 min.", "r²SCAN single point (10 atoms, 8×8×8 k-mesh, spin-polarised): 15 s on 16 vCPUs (Intel Xeon).", "r²SCAN relaxation, 4 runs (5 atoms, 384 k-points, spin-polarised, 4 steps): 21 to 25 s each on 4 vCPUs, summing to 91 s.", "r²SCAN relaxation (10 atoms, 192 k-points, spin-polarised, 4 steps): 11 s on 16 vCPUs (AMD EPYC).", "r²SCAN single point with band energies, 4 runs (10 atoms, 8×8×8 k-mesh, spin-polarised): from 15 s (bands at 22 k-points) to 77 s (bands at 350 k-points) on 16 vCPUs (AMD EPYC), summing to 2.1 min.", "r²SCAN single point with density of states (10 atoms, 5×5×5 k-mesh, 10×10×10 k-mesh for the density of states, spin-polarised): 15 s on 16 vCPUs (Intel Xeon).", "r²SCAN+SOC single point with density of states (10 atoms, 5×5×5 k-mesh, 10×10×10 k-mesh for the density of states): 1.7 min on 16 vCPUs (AMD EPYC).", "r²SCAN+SOC single point with band energies (10 atoms, 5×5×5 k-mesh, bands at 10 k-points): 19 s on 16 vCPUs (AMD EPYC).", "Together these used 97 vCPU-minutes."]}}